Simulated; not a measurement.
{"formula": "Ba2CdUO6", "space_group": "Fm-3m", "property": "Seebeck coefficient against doping and temperature", "of": {"carriers": "electrons"}, "method": {"name": "Boltzmann equation at a constant relaxation time, on r²SCAN's bands with spin–orbit coupling", "program": "The DFT code and BoltzTraP2 26.3.1", "known_error": "In our only tests with gaps over 1 eV in r²SCAN, on three oxides and TiCoSb, whose gaps reach 2.2 eV, it fell short of all 14 measured coefficients, typically by a third."}, "notes": ["Each mass is that of one parabolic band with as many electrons and the same conductivity or Seebeck coefficient.", "While one sign of carrier conducts, the coefficient depends on how the relaxation time changes with energy, and not on its length. The second set of values has scattering in proportion to the density of states, which in doped crystals missed measurements by more, nearly always falling short, and sometimes had the wrong sign.", "Doping only moves the Fermi level in the static crystal's bands, which is crude at 10²¹ per cm³. Phonon drag and polarons are left out, and whether the crystal can be so doped or so heated isn't calculated.", "The remaining notes are on the crystal's structure and ground state.", "A real form can lie above another if it is made at high pressure or temperature. DFT can also misrank two forms, as r²SCAN puts rutile above anatase, and hcp Co above bcc.", "Where empty 5f levels set the gap, that in r²SCAN can be far narrower than a hybrid functional's, and we haven't tested it against measurement.", "With spin–orbit coupling a gap in r²SCAN is usually too narrow, so it needn't be nearer the real one than the gap without."], "caution": "Some of these results are doubtful; see the notes after them.", "values": {"net_doping_per_cm3": [1e+18, 1e+19, 1e+20, 1e+21], "seebeck_coefficient_microvolt_per_K": {"300 K": [-807, -609, -410, -205], "600 K": [-810, -611, -412, -208], "900 K": [846, -536, -413, -208]}, "seebeck_coefficient_with_scattering_by_density_of_states_microvolt_per_K": {"300 K": [-804, -605, -406, -202], "600 K": [-807, -610, -411, -206], "900 K": [1219, 349, -396, -209]}, "conductivity_over_relaxation_time_1e18_per_ohm_m_s": {"300 K": [3.9e-05, 0.00039, 0.0039, 0.036], "600 K": [1.9e-05, 0.00019, 0.0019, 0.018], "900 K": [6.1e-05, 0.00013, 0.0013, 0.012]}, "undoped_seebeck_coefficient_microvolt_per_K": {"900 K": 1032}, "undoped_seebeck_coefficient_with_scattering_by_density_of_states_microvolt_per_K": {"900 K": 992}, "undoped_conductivity_over_relaxation_time_1e18_per_ohm_m_s": {"900 K": 0.00088}, "undoped_carriers_of_each_sign_per_cm3": {"900 K": 5.5e+16}, "fermi_level_above_the_conduction_band_bottom_eV": {"300 K": [-0.23, -0.17, -0.11, -0.05], "600 K": [-0.48, -0.36, -0.24, -0.11], "900 K": [-0.72, -0.54, -0.36, -0.18]}, "conductivity_mass_in_electron_masses": {"300 K": [720, 720, 720, 790], "600 K": [1500, 1500, 1500, 1600], "900 K": [2200, 2200, 2200, 2400]}, "seebeck_mass_in_electron_masses": {"300 K": [11, 11, 11, 10], "600 K": [5.8, 5.8, 5.7, 5.1], "900 K": [3.9, 3.9, 3.9, 3.4]}, "highest_power_factor_over_relaxation_time_1e10_W_per_m_K2_s": {"300 K": 0.15, "600 K": 0.076, "900 K": 0.051}, "doping_at_that_power_factor_per_cm3": {"300 K": 1e+21, "600 K": 1e+21, "900 K": 1e+21}, "seebeck_coefficient_at_that_power_factor_microvolt_per_K": {"300 K": -205, "600 K": -208, "900 K": -208}, "gap_of_these_bands_eV": 1.7}, "structure": {"cell": {"a": 8.651}, "sites": [["Ba", "8c", 0.25, 0.25, 0.25], ["Cd", "4a", 0, 0, 0], ["U", "4b", 0.5, 0.5, 0.5], ["O", "24e", 0.2606, 0, 0]], "relaxed_in": "r²SCAN", "starting_structure": "a calculated one from the Materials Project"}, "ground_state": {"method": "r²SCAN", "program": "dft", "energy_above_hull_meV_per_atom": 20, "magnetic_order": "none"}, "notes_on_the_results": {"notes": ["The undoped crystal's own electrons and holes change the coefficient by 10 μV/K or more up to 10¹⁹ per cm³ at 900 K, and the second set's often at heavier doping and lower temperature too. Those values, of which some even have their sign reversed, hang on the gap, and on giving electrons and holes the same relaxation time. r²SCAN usually makes a gap too narrow. HSE06 gives these bands a gap of 3.32 eV.", "The electrons are so heavy that they may hop rather than move in bands, which the calculation assumes.", "The bands have a gap of 1.70 eV, against a gap of 2.03 eV without spin–orbit coupling. r²SCAN puts empty f bands too low and filled ones too high, so these results would be unreliable if the narrow f bands of U lay near a band edge, which this calculation doesn't tell.", "Within 0.3 eV of their bottom, the conduction bands have minima at X (one valley). Valleys with a barrier of under 15 meV between them count as one. Where two bands cross, the interpolation can make the crossing look like a valley.", "The electrons are so heavy that their band is probably the f band of U, so these values are unreliable.", "The sums count the calculated bands' states within 1.2 eV of the band edges, with BoltzTraP2's limit on the Fermi function's argument (fd._FD_XMAX) set to 60. For the second set, our script finds the mean squared velocity at each energy in bins of 0.005 meV, on up to eight randomly shifted k-meshes.", "BoltzTraP2 interpolated the bands from 54 k-points that symmetry leaves distinct, and misses further points near the edges by about 1 meV. As a check, the sums were repeated with those further points in the interpolation, with other random shifts. That changes the given tables of Seebeck coefficients and conductivities by 8% or less, with a coefficient's size taken as at least 86 μV/K and at most 500.", "The undoped values hang on the gap, and the coefficient above all on the assumption that electrons and holes have the same relaxation time. At 900 K they hold only for a perfect crystal, since a real one's defects can outnumber so few carriers. At 300 and 600 K so few carriers cross the gap that they aren't given.", "The highest power factor is sought among the dopings of 10¹⁷ to 10²¹ per cm³ that give the coefficient the carriers' own sign, and leave the Fermi level within 0.5 eV of the gap. At 300, 600 and 900 K it is still rising at one of those limits.", "The remaining notes are on the crystal's structure and ground state.", "The crystal lies 20 meV per atom above another structure of this formula, one from OQMD in space group C2/m."]}, "run_times": {"this_property": ["r²SCAN+SOC single point with band energies, 2 runs (10 atoms, 4×4×4 k-mesh): 16 s (bands at 3 k-points) and 25 s (bands at 16 k-points) on 4 vCPUs (Intel Xeon).", "r²SCAN+SOC single point with band energies (10 atoms, 4×4×4 k-mesh, bands at 71 k-points): 20 s on 16 vCPUs (Intel Xeon).", "BoltzTraP2, band interpolation and Boltzmann transport, 2 runs (10 atoms, 7 bands): 11 s (54 irreducible k-points) and 14 s (90 irreducible k-points) on 4 vCPUs (AMD EPYC).", "BoltzTraP2, band interpolation and search for valleys (10 atoms, 7 bands, 54 irreducible k-points): 3 s on 4 vCPUs (AMD EPYC).", "Together these used 9.9 vCPU-minutes."]}}